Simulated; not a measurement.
{"formula": "Pt3Ag", "space_group": "Pm-3m", "property": "dilute substitutional solute", "of": {"solute": "Al"}, "method": {"name": "r²SCAN supercell, relaxed in a fixed cell and corrected for its strain", "program": "dft", "known_error": "In pure non-magnetic metals, plain r²SCAN missed 22 measured heats of solution by 0.13 eV on average and up to 0.5, 32 changes of volume by 0.6 Å³ and up to 3.8, with transition metals' the worst, and 18 bindings with a vacancy by 0.07 eV and up to 0.2, and all three heats at saturation were 0.3 to 0.7 eV too high; no compound was checked."}, "notes": ["One atom of Al took the place of one of Ag or Pt in a supercell of 48 atoms that repeats every 9.7 Å, and the atoms were relaxed in the fixed cell. Each of two unlike sites was calculated.", "The values leave out spin–orbit coupling.", "The remaining notes are on the crystal's structure and ground state.", "A real form can lie above another if it is made at high pressure or temperature. DFT can also misrank two forms, as r²SCAN puts rutile above anatase, and hcp Co above bcc."], "caution": "The crystal's structure or ground state is in some doubt; see the notes after the results.", "values": {"replaces": "Ag", "heat_of_solution_from_its_element_eV": -2.95, "chemical_potential_of_the_replaced_atom_for_that_heat_from_its_element_eV": -0.16, "heat_of_solution_at_saturation_eV": 0.11, "change_of_volume_Å3_per_solute_atom": -3.3}, "structure": {"cell": {"a": 3.968}, "sites": [["Pt", "3c", 0, 0.5, 0.5], ["Ag", "1a", 0, 0, 0]], "relaxed_in": "r²SCAN", "starting_structure": "a calculated one from the Materials Project"}, "ground_state": {"method": "r²SCAN", "program": "dft", "energy_above_hull_meV_per_atom": 44, "magnetic_order": "none"}, "notes_on_the_results": {"notes": ["Its heat of solution on Ag is −2.95 eV, counted from fcc Al (space group Fm-3m), so dissolving it gives off heat. By these energies the host lies above a mixture of other phases, and so can't grow in equilibrium. The conditions that those would set stand in for its growth, with a chemical potential, counted from the element at 0 K, of −0.16 eV for Ag. The heat would be −1.99 eV on Pt. At saturation the heat on Ag is 0.11 eV, with chemical potentials, counted from the elements at 0 K, of −3.06 eV for Al and −0.16 eV for Ag, in equilibrium with elemental Pt, solid PtAg from the Materials Project and solid Pt₈Al from OQMD. That heat depends on how stable solid Pt₈Al really is, for which only a predicted structure was used. The higher the heat at saturation, the less dissolves. The host lies 44 meV per atom above its competing phases of other formulas, and is taken as level with them for the chemical potentials, which is a convention: setting them by the host and some of those phases could move a heat by many times that much.", "With the Al on Ag, relaxing moves the nearest atoms: 12 Pt by 0.05 Å inwards. The Al stays on the site, and as nearest neighbours has 12 Pt at 2.75 Å. By the cell's stress and the host's bulk modulus, each atom of Al would shrink the crystal by 3.3 Å³, or 21% of a mean atom's volume. This state has no moments, and no run started with one on the solute.", "On Pt the Al would change the volume by −1.2 Å³, and has 8 Pt at 2.73 to 2.76 Å and 4 Ag at 2.81 Å.", "No site between the atoms was calculated. Each cell was relaxed again after the Al had been pushed 0.3 Å off its place, so that no symmetry could hold it. That gained no more than 0.02 eV. A lower form may still have been missed. Zero-point motion and the entropy of vibrations are left out.", "The remaining notes are on the crystal's structure and ground state.", "Another structure of this formula, one from Alexandria in space group R-3m, lies 16 meV per atom below the crystal."]}, "run_times": {"this_property": ["Choice of a supercell: 3 s on 16 vCPUs (AMD EPYC).", "r²SCAN single point (4 atoms, 2,304 k-points): 14 s on 4 vCPUs (AMD EPYC 9R45).", "r²SCAN single point, 2 runs (4 atoms, 2,304 k-points): 33 to 37 s each on 4 vCPUs (Intel Xeon).", "r²SCAN single point, 4 runs (48 atoms): from 29 s (3×3×3 k-mesh, spin-polarised) to 1.9 min (192 k-points) on 16 vCPUs, summing to 5.5 min.", "r²SCAN relaxation in a fixed cell, 6 runs (48 atoms, 3×3×3 k-mesh): from 21 s (4 steps) to 1.9 min (5 steps) on 16 vCPUs, summing to 5.5 min.", "Together these used 3.0 vCPU-hours.", "Its runs, timed or not, include those on the perfect crystal, but not any shared ones behind its elements' energies and its competing phases."]}}